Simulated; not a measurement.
{"material": "amorphous Ge₂₉As₁₃Sb₁₃Te₄₅", "family": "chalcogenide glasses", "design": {"Ge": 29, "As": 13, "Sb": 13, "Si": 0, "Ga": 0, "chalcogens": {"Te": 100}}, "nominal_atomic_percent": {"Ge": 29, "As": 13, "Sb": 13, "Te": 45.0}, "method": "A learned potential (a NEP fitted to r²SCAN-D3) cooled 16 melts of about 400 atoms from 1400 K at 0.5 K/ps in LAMMPS. The melts were cooled under 0.1 GPa, which was then released. The densities and neighbours are the potential's, at 300 K, over the 16 that stayed amorphous. The mean coordination counts an atom's neighbours, which lie within 1.18 times the sum of the covalent radii. The neighbours are counted in the same way. The rest are means over small cells, which the potential quenched faster. r²SCAN-D3 in the DFT code relaxed the atoms without spin, in a cell whose volume the potential had set, and HSE06 was run on the result. A gap lies between a cell's highest filled and lowest empty levels at Γ. The gap without tail states leaves about four orbitals per hundred atoms out of each band. The formation energy is from the elements' crystals, with no correction. The quench is many orders of magnitude faster than any real melt's, and the glass has no hydrogen or pores, so a deposited film may be denser or lighter. This composition may crystallise or unmix when it is really melted. In tests r²SCAN-D3 lowered the potential's resting cells by 20 to 75 meV/atom, so the potential's structures are approximate.", "check_against_measurements": {"summary": "This method's density was compared with 44 bulk chalcogenide glasses. It was 5% low on average and 12% low at worst, and a change between any two was off by 4.4% (root mean square). Between like glasses of one series it did no better than keeping the volume of an atom constant. The error follows the composition, for a reason that is unchecked. Ge–As–Se glasses with at most 25% Ge and at least 60% Se were 6 to 10% too light and GeS₂ 12%, while selenides with 33 to 40% Ge were within 2%, glasses with Ga within about 3%, and tellurides 0 to 5% too light. The number density is the same quantity over the known mean mass, so it has the same errors. No deposited film was compared, and nor was any gap, formation energy or coordination number.", "properties": {"density": {"bar": "met", "least_change_taken_as_resolved": "13%"}, "number density": {"bar": "met", "least_change_taken_as_resolved": "13%"}}}, "density_g_per_cm3": {"mean": 5.478, "standard_error": 0.012}, "atoms_per_nm3": {"mean": 31.706, "standard_error": 0.068}, "mean_coordination": {"mean": 3.052, "standard_error": 0.008}, "formation_energy_ev_per_atom": {"mean": 0.051, "standard_error": 0.007}, "r2scan_gap_ev": {"mean": 0.598, "standard_error": 0.04}, "r2scan_gap_without_tail_states_ev": {"mean": 0.996, "standard_error": 0.021}, "hse06_gap_ev": {"mean": 0.838, "standard_error": 0.046}, "hse06_gap_without_tail_states_ev": {"mean": 1.277, "standard_error": 0.026}, "each_glass_density_g_per_cm3": [5.556, 5.485, 5.528, 5.529, 5.44, 5.486, 5.554, 5.468, 5.46, 5.49, 5.423, 5.455, 5.457, 5.494, 5.388, 5.438], "neighbours": {"As": {"As": {"number": 0.688, "distance_angstrom": 2.498}, "Ge": {"number": 1.45, "distance_angstrom": 2.507}, "Sb": {"number": 0.548, "distance_angstrom": 2.75}, "Te": {"number": 0.457, "distance_angstrom": 2.674}}, "Ge": {"As": {"number": 0.65, "distance_angstrom": 2.507}, "Ge": {"number": 0.473, "distance_angstrom": 2.546}, "Sb": {"number": 0.16, "distance_angstrom": 2.765}, "Te": {"number": 2.488, "distance_angstrom": 2.724}}, "Sb": {"As": {"number": 0.548, "distance_angstrom": 2.75}, "Ge": {"number": 0.357, "distance_angstrom": 2.765}, "Sb": {"number": 0.24, "distance_angstrom": 2.968}, "Te": {"number": 2.32, "distance_angstrom": 2.962}}, "Te": {"As": {"number": 0.132, "distance_angstrom": 2.674}, "Ge": {"number": 1.603, "distance_angstrom": 2.724}, "Sb": {"number": 0.67, "distance_angstrom": 2.962}, "Te": {"number": 0.037, "distance_angstrom": 3.02}}}, "small_cells": {"asked": 6, "relaxed": 6, "with_hse06": 6, "whose_relaxation_ended_early": 0, "with_crystalline_order": 0}, "run_times": ["a learned potential's quench at 0.5 K/ps in LAMMPS, 4 melts to a run, 4 runs (400 atoms): 5,782 to 7,495 s each on 4 vCPUs (AMD EPYC).", "a learned potential's quench of 6 small cells in LAMMPS (78 atoms): 263 s on 4 vCPUs (AMD EPYC).", "r²SCAN-D3 relaxation, 6 runs (78 to 81 atoms): 167 to 467 s each on 16 vCPUs (AMD EPYC, Intel Xeon).", "r²SCAN-D3 single point, 6 runs (78 to 81 atoms): 10 to 46 s each on 16 vCPUs (AMD EPYC, Intel Xeon).", "HSE06 single point, 6 runs (78 to 81 atoms): 29 to 73 s each on 16 vCPUs (AMD EPYC, Intel Xeon)."]}